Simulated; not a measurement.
{"formula": "Gd2Mo2O7", "space_group": "I4_1/a", "property": "vacancy", "of": {"defect": "O vacancy", "charge": 0}, "method": {"name": "r²SCAN+U (U = 2.7 eV on Mo) supercell, relaxed in a fixed cell", "program": "dft"}, "notes": ["Only the neutral defect was calculated, though in a crystal with a gap a charged one may cost less.", "An element's sites are numbered in the order in which the structure lists them.", "The remaining notes are on the crystal's structure and ground state.", "The gap in r²SCAN+U may be too narrow, but a U on Mo or W can also open a gap in a crystal that is really a metal.", "r²SCAN+U can choose the wrong magnetic order, or give one to a crystal that really has none.", "With a U, an order of the d orbitals can distort a crystal far more than it really does."], "values": {"formation_energy_with_its_atom_put_in_its_element_eV": null, "element_as": null, "change_of_net_moment_muB": null}, "structure": {"origin_choice": 2, "cell": {"a": 7.346, "c": 10.361}, "sites": [["Gd", "8c", 0, 0, 0], ["Mo", "8d", 0, 0, 0.5], ["O", "4a", 0, 0.25, 0.125], ["O", "8e", 0, 0.25, 0.4153], ["O", "16f", 0.2086, 0.0366, 0.6328]], "relaxed_in": "r²SCAN+U (U = 2.7 eV on Mo)", "starting_structure": "a calculated one from the Materials Project"}, "ground_state": {"method": "r²SCAN+U", "program": "dft", "energy_above_hull_meV_per_atom": 0, "magnetic_order": "ferromagnetic"}, "notes_on_the_results": {"notes": ["Its energy isn't settled. It changes how the orbitals are filled over 5.1 Å away, so the supercell has left the crystal's state. In a supercell of 88 atoms that repeats every 10.4 Å, the calculation gave 4.73 eV for the vacancy on O3, against O₂'s fitted energy. The cell's net moment changed by +2.00 μB. A lone vacancy's energy in this crystal may be very different, so nothing here counts as a value. A learned potential (PET-OMat) gave DFT its first guess.", "The remaining notes are on the crystal's structure and ground state.", "The crystal's relaxation began in space group Fd-3m with 22 atoms in the primitive cell, and didn't keep that symmetry."]}, "run_times": {"this_property": ["The learned potential PET-OMat, relaxations of a supercell with a vacancy (87 atoms, 3 defect positions): 42 s on 16 vCPUs (Intel Xeon).", "r²SCAN+U relaxation in a fixed cell, 9 runs (16 k-points, spin-polarised): from 26 min (87 atoms, 11 steps) to 2.5 h (87 atoms, 21 steps) on 16 vCPUs, summing to 11 h.", "r²SCAN+U single point (22 atoms, 4×4×4 k-mesh, spin-polarised): 82 s on 4 vCPUs (Intel Xeon).", "r²SCAN+U single point (22 atoms, 144 k-points, spin-polarised): 45 s on 16 vCPUs (AMD EPYC).", "r²SCAN+U single point, 2 runs (87 atoms, 36 k-points, spin-polarised): 24 to 26 min each on 32 vCPUs (AMD EPYC).", "Together these used 206 vCPU-hours.", "Its runs, timed or not, include those on the perfect crystal, but not any shared ones behind its element's energy."]}}